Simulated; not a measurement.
{"formula": "Sr3LaY2Te6", "space_group": "C2/m", "property": "relaxed structure and formation energy", "method": {"name": "r²SCAN+rVV10", "program": "dft"}, "notes": ["A learned potential took the relaxation's first steps, and DFT finished it. No distortion of lower symmetry was looked for, except any that an order of spins or orbitals brings, so the crystal may be unstable against one.", "The values with spin–orbit coupling rest on a further run, with no atom moved. All the others leave it out.", "The hull is built from a list of measured and predicted phases of these elements, in the same method. Most of those were relaxed by a learned potential and then loosely by DFT, which in a few left the potential's cell as it was.", "In our tests the cohesive energies of 22 transition metals missed by 0.4 eV per atom on average, and a compound carries its elements' errors in proportion.", "The states at the Fermi level are averaged over about 0.1 eV.", "A label such as Sr1 counts that element's sites, in the structure's order.", "Our list of phases has no other structure of this formula, so none was compared."], "structure": {"cell": {"a": 7.811, "b": 13.535, "c": 7.974, "beta": 109.08}, "sites": [["Sr", "2a", 0, 0, 0], ["Sr", "4g", 0, 0.3374, 0], ["La", "2d", 0, 0.5, 0.5], ["Y", "4h", 0, 0.1678, 0.5], ["Te", "4i", 0.2342, 0, 0.7345], ["Te", "8j", 0.2487, 0.1717, 0.262]], "relaxed_in": "r²SCAN+rVV10", "before_relaxation": {"source": "a calculated one from the Alexandria database", "space_group": "C2/m", "cell": {"a": 7.86, "b": 13.603, "c": 8.034, "beta": 109.07}, "sites": [["Sr", "2a", 0, 0, 0], ["Sr", "4g", 0, 0.3372, 0], ["La", "2d", 0, 0.5, 0.5], ["Y", "4h", 0, 0.1677, 0.5], ["Te", "4i", 0.2345, 0, 0.7336], ["Te", "8j", 0.2493, 0.1715, 0.2629]]}}, "values": {"formation_energy_eV_per_atom": -1.81, "energy_above_hull_meV_per_atom": 44, "cohesive_energy_eV_per_atom": 4.62, "band_gap_eV": 0.0, "states_at_fermi_level_per_eV_per_atom": 0.45, "unenhanced_sommerfeld_coefficient_mJ_per_K2_per_mol_of_atoms": 1.07, "density_g_per_cm3": 5.61, "volume_Å3_per_atom": 33.2, "magnetic_order": "none", "formation_energy_with_spin_orbit_eV_per_atom": -1.801, "band_gap_with_spin_orbit_eV": 0.0, "states_at_fermi_level_with_spin_orbit_per_eV_per_atom": 0.46, "dimensions_of_bonding": 3, "is_polar": false, "nearest_neighbours_Å": {"Y–Te": 3.12, "La–Te": 3.22, "Sr–Te": 3.22}, "neighbours": {"Sr1": "6 Te (2 at 3.22 and 4 at 3.30 Å) [SrTe₆ octahedron, angles 86 to 94°]", "Sr2": "6 Te (2 at 3.24, 2 at 3.28 and 2 at 3.30 Å) [SrTe₆ octahedron, angles 86 to 96°]", "La": "6 Te (2 at 3.22 and 4 at 3.23 Å) [LaTe₆ octahedron]", "Y": "6 Te (2 at 3.12 and 4 at 3.13 Å) [YTe₆ octahedron]", "Te1": "2 Y at 3.13 Å, 1 La at 3.22 Å and 3 Sr (1 at 3.22 and 2 at 3.28 Å)", "Te2": "2 Y at 3.12 and 3.13 Å, 1 La at 3.23 Å and 3 Sr (1 at 3.24 and 2 at 3.30 Å)"}, "lowest_mixture_of_other_formulas": [{"formula": "SrTe", "space_group": "Fm-3m", "share_of_atoms": 0.5, "formation_energy_eV_per_atom": -2.04, "structure_is_from": "the Materials Project"}, {"formula": "YTe", "space_group": "P6_3/mmc", "share_of_atoms": 0.333, "formation_energy_eV_per_atom": -1.578, "structure_is_by_analogy": true}, {"formula": "LaTe", "space_group": "Fm-3m", "share_of_atoms": 0.167, "formation_energy_eV_per_atom": -1.842, "structure_is_from": "the Materials Project"}], "energy_above_that_mixture_meV_per_atom": 44}, "notes_on_the_results": {"notes": ["Through its 6 Te, each Sr shares edges with 6 Sr, 2 La and 4 Y, and corners with 2 La and 4 Y. Through its 6 Te, La shares edges with 6 Sr and 6 Y, and corners with 6 Sr. Through its 6 Te, Y shares edges with 6 Sr, 3 La and 3 Y, and corners with 6 Sr.", "The formation energy is relative to fcc Sr (ferromagnetic in r²SCAN+rVV10, unlike the real metal; the moments lower that metal by about 8 meV per Sr atom), double hcp La, hcp Y (ferromagnetic in r²SCAN+rVV10, unlike the real metal; the moments lower that metal by about 40 meV per Y atom) and trigonal Te.", "The YTe in the mixture lies 35 meV per atom below a measured form, which is in space group Fm-3m (COD 9008769).", "No lower state came from starting with parallel spins."], "on_the_method": {"known_error": "On compounds with a large volume per atom in our tests, it missed measured formation enthalpies by 0.06 eV per atom and volumes by 1.7% on average. Its competing phases and elements may have used any of our builds. Put on one zero, their energies agreed within 0.13 meV per atom in nine of ten, but about one magnetic run in fifty ended in another state."}}, "run_times": {"relaxation_and_ground_state": ["The learned potential PET-MAD, first guess at the structure, which DFT may not use (12 atoms): 14 s on 4 vCPUs (AMD EPYC).", "r²SCAN+rVV10 single point (12 atoms, 3×3×3 k-mesh, spin-polarised): 19 s on 4 vCPUs (AMD EPYC).", "r²SCAN+rVV10 single point, 4 runs (12 atoms): from 9 s (84 k-points, light settings) to 27 s (84 k-points, spin-polarised, light settings) on 16 vCPUs, summing to 72 s.", "r²SCAN+rVV10 relaxation, 2 runs (12 atoms, 4 steps): 19 s (96 k-points) and 29 s (240 k-points) on 16 vCPUs (AMD EPYC).", "r²SCAN+rVV10 single point with band energies (12 atoms, 5×5×5 k-mesh, bands at 193 k-points): 23 s on 16 vCPUs (AMD EPYC).", "r²SCAN+rVV10 single point with density of states (12 atoms, 60 k-points, 480-point k-mesh for the density of states): 16 s on 16 vCPUs (AMD EPYC).", "r²SCAN+rVV10+SOC single point with density of states (12 atoms, 60 k-points, 480-point k-mesh for the density of states): 78 s on 16 vCPUs (AMD EPYC).", "Together these used 65 vCPU-minutes."]}}